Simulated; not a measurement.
{"formula": "TaV4Mn5", "space_group": "P4/mmm", "property": "electric field gradients and quadrupole couplings", "method": {"name": "r²SCAN", "program": "dft", "known_error": "In our tests on 74 crystals, none a known magnet or with a U, 83 quadrupole couplings lay typically 10% from the measured ones, but small ones can be far off, and in four salts with nearly degenerate d orbitals Fe's Mössbauer splittings were mostly 1.6 to 3 times too large."}, "notes": ["The gradients are for atoms at rest. Vzz is the tensor's principal value of largest size. A coupling is the size of eQVzz/h, for the isotope's tabulated quadrupole moment Q (Stone, IAEA, INDC(NDS)-0833, 2021). A site's number counts its element's sites in the structure's order.", "Spin–orbit coupling is left out, which can move the gradients at and beside Ta. In our tests it moved some heavy elements' by next to nothing, and Bi's in Bi₂Se₃ by over half.", "The gradients are those of the magnetic state, whose order, uneven filling of the orbitals or slight distortion can give a site a gradient or an asymmetry that the structure's symmetry forbids. Where it makes a site's atoms differ, the largest is given. An NQR line leaves out the hyperfine field of that order, which would split it.", "The remaining notes are on the crystal's structure and ground state.", "r²SCAN can give a metal moments that are too large, or that the real one lacks, and can choose the wrong order.", "r²SCAN's large moments on V made several metals' volumes over 5% too large in our tests."], "caution": "Some of these results are doubtful; see the notes after them.", "structure": {"cell": {"a": 2.958, "c": 15.585}, "sites": [["Ta", "1a", 0, 0, 0], ["V", "2g", 0, 0, 0.2102], ["V", "2g", 0, 0, 0.4036], ["Mn", "1d", 0.5, 0.5, 0.5], ["Mn", "2h", 0.5, 0.5, 0.1177], ["Mn", "2h", 0.5, 0.5, 0.3081]], "relaxed_in": "r²SCAN", "starting_structure": "a calculated one from the Alexandria database"}, "values": {"sites": {"Ta": {"Vzz_1e21_V_per_m2": -3.19, "asymmetry": 0.0, "isotope": "181Ta", "quadrupole_coupling_size_MHz": 244, "highest_NQR_line_MHz": 52.3}, "V1": {"Vzz_1e21_V_per_m2": 0.38, "asymmetry": 0.0, "Vzz_axis": "along c", "isotope": "51V", "quadrupole_coupling_size_MHz": 0.473, "highest_NQR_line_MHz": 0.101}, "V2": {"Vzz_1e21_V_per_m2": 0.02}, "Mn1": {"Vzz_1e21_V_per_m2": -0.28, "asymmetry": 0.0, "isotope": "55Mn", "quadrupole_coupling_size_MHz": 2.25, "highest_NQR_line_MHz": 0.674}, "Mn2": {"Vzz_1e21_V_per_m2": -1.55, "asymmetry": 0.0, "isotope": "55Mn", "quadrupole_coupling_size_MHz": 12.4, "highest_NQR_line_MHz": 3.72}, "Mn3": {"Vzz_1e21_V_per_m2": -0.27, "asymmetry": 0.0, "isotope": "55Mn", "quadrupole_coupling_size_MHz": 2.19, "highest_NQR_line_MHz": 0.657}}}, "ground_state": {"method": "r²SCAN", "program": "dft", "energy_above_hull_meV_per_atom": 25, "magnetic_order": "antiferromagnetic"}, "notes_on_the_results": {"notes": ["At V1, a coarser mesh of k-points changes the gradient by 5%.", "At V2, a coarser mesh of k-points changes the gradient by 62%.", "By Löwdin's projections, V1's d orbitals hold 3.94 electrons, and dxy + dx²−y² − (dxz + dyz)/2 − dz² is +0.01, with z along the axis of Vzz; V2's d orbitals hold 3.94 electrons, and dxy + dx²−y² − (dxz + dyz)/2 − dz² is −0.01, with z along the axis of Vzz. These counts move charge from anions to cations, so they compare only between sites with like neighbours, and to about 0.03 electron. A positive imbalance makes Vzz more positive, but uneven p orbitals, which aren't counted, often outweigh it.", "At Ta, Mn1, Mn2 and Mn3, a coarser mesh of k-points may change the gradient by up to a quarter, or by 0.04 × 10²¹ V/m² where it is small.", "At V2 the asymmetry comes out as 0.00, with Vzz along c, and 51V's coupling and highest NQR line as 0.029 and 0.006 MHz. Only Vzz is given as a value, and it shows only that the gradient is near zero, since in a metal so small a one may be mostly the k-mesh's noise."]}, "run_times": {"this_property": ["r²SCAN single point with electric field gradients, 2 runs (20 atoms, spin-polarised): 48 s (324 k-points) and 76 s (676 k-points) on 16 vCPUs (AMD EPYC).", "r²SCAN single point (20 atoms, 338 k-points, spin-polarised): 53 s on 16 vCPUs (AMD EPYC).", "Together these used 47 vCPU-minutes."]}}